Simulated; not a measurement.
{"formula": "BiSI", "space_group": "Pnma", "property": "relaxed structure and ground state", "method": {"name": "SCAN", "program": "VASP 6.6.1", "in_general": "The crystal is relaxed with density functional theory in VASP, a plane-wave PAW code, using SCAN, a meta-GGA functional, with spin. DFT starts from a learned potential's guess (PET-MAD or PET-OMat) where that lies near the starting structure, and from the starting structure too where the guess goes far. A few collinear magnetic orders are tried wherever a moment survives, and the relaxation keeps the starting symmetry unless such an order lowers it. All this is at 0 K, for perfectly ordered crystals, without zero-point energy, spin–orbit coupling, a Hubbard U or long-range dispersion forces. VASP gives the energies, forces and stresses, and our own optimiser moves the atoms and the cell, with the stress corrected for the finite cutoff.", "caveats": ["Spin–orbit coupling, which is left out, may narrow this gap. In our tests on 266 insulators with bismuth, pooled over methods from PBE and r²SCAN to hybrids and G₀W₀, it took 0.45 eV off the gap in the median, and up to 1.7."]}, "structure": {"cell": {"a": 8.68, "b": 4.167, "c": 10.655}, "sites": [["Bi", "4c", 0.1217, 0.25, 0.124], ["S", "4c", 0.3392, 0.25, 0.4575], ["I", "4c", 0.5162, 0.25, 0.8238]], "relaxed_in": "SCAN", "starting_structure": "a measured one from the Crystallography Open Database", "before_relaxation": {"space_group": "Pnma", "cell": {"a": 8.46, "b": 4.14, "c": 10.15}, "sites": [["Bi", "4c", 0.13, 0.25, 0.127], ["S", "4c", 0.325, 0.25, 0.46], ["I", "4c", 0.48, 0.25, 0.82]]}}, "values": {"volume_Å3_per_atom": 32.12, "density_g_per_cm3": 6.34, "formation_energy_eV_per_atom": -0.362, "band_gap_eV": 1.98, "least_direct_gap_eV": 2.0, "magnetic_order": "none"}, "measured": ["Measured at an unlisted temperature: a = 8.460 Å, b = 4.140 Å and c = 10.150 Å (Dönges, Zeitschrift für anorganische und allgemeine Chemie 263, 112, 1950; COD 1535800). The relaxed volume is 8.4% larger. In the measured cell, the relaxed fractional coordinates put the farthest atom 0.31 Å from its measured place. One Bi atom's 2 nearest I in the measured crystal lie at a mean of 3.00 Å, and in the relaxed one the same atoms lie at a mean of 3.21 Å. Either the calculation or the measurement may be at fault, since published coordinates are often much less sure than the cell."], "notes_on_the_results": {"notes": ["Relaxed BiSI: space group Pnma, 12 atoms in the primitive cell, 32.12 Å³ per atom, 6.34 g/cm³", "Neighbours: Bi has 3 S (1 at 2.60 and 2 at 2.76 Å) and 4 I (2 at 3.21 and 2 at 3.81 Å). S has 3 Bi (1 at 2.60 and 2 at 2.76 Å). I has 4 Bi (2 at 3.21 and 2 at 3.81 Å, the nearest two 81° apart). The shortest Bi–Bi distance is 3.97 Å.", "The strongest bonds, judged by their lengths, form chains, and the shortest contact between those is S–I at 3.65 Å.", "DFT ends in this structure both from the starting structure and from a learned potential's guess.", "Formation energy: −0.362 eV per atom, from rhombohedral Bi (space group R-3m), orthorhombic S₈ (space group Fddd) and solid I₂ (space group Cmce).", "Magnetism: no moments survive from a start with parallel spins.", "Band gap (SCAN): 1.98 eV, indirect, from a point near k = (0, 0.05, 0.39) to a point near k = (0.25, 0, 0.39). At their nearest, the two edges' k-points lie 0.20 Å⁻¹ apart. The least direct gap is 2.00 eV, at a point near k = (0.23, 0, 0.36). Spin–orbit coupling, which is left out, may narrow this gap. In our tests on 266 insulators with bismuth, pooled over methods from PBE and r²SCAN to hybrids and G₀W₀, it took 0.45 eV off the gap in the median, and up to 1.7. Here k is in the reciprocal axes of the conventional cell."]}, "run_times": {"this_calculation": ["VASP, SCAN single point, 2 runs (12 atoms, 16 k-points, spin-polarised, light settings): 2.8 to 3.0 min each on 4 vCPUs (AMD EPYC).", "The learned potential PET-OMat, finite-difference Hessian to precondition DFT's relaxation, 3 runs (12 atoms): 8 to 11 s each on 4 vCPUs, summing to 27 s.", "VASP, SCAN relaxation, 2 runs (12 atoms): 5.8 min (16 k-points, 6 steps) and 7.4 min (60 k-points, 4 steps) on 16 vCPUs (AMD EPYC).", "VASP, SCAN relaxation (12 atoms, 8 k-points, 10 steps): 12 min on 4 vCPUs (AMD EPYC).", "VASP, SCAN single point with band energies (12 atoms, 36 k-points, bands at 131 k-points): 10 min on 16 vCPUs (AMD EPYC).", "Together these used 7.6 vCPU-hours."]}}